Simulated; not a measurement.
{"formula": "Lu2Mo3O12", "space_group": "Pbcn", "property": "point defect", "of": {"defect": "interstitial Mo"}, "method": {"name": "HSE06 supercell at one k-point, with the atoms held where r²SCAN left them after a search in PBEsol, and corrected for its size", "program": "VASP 6.6.1, with our DFT code for the band gap and the permittivities, and pydefect 0.10.1 for the correction"}, "notes": ["Charges from +6 to −2 were calculated, in a supercell of 68 atoms whose images lie 9.9 Å apart. There, at one mean-value k-point, away from Γ, VASP relaxed 29 defect structures with PBEsol, and then, with r²SCAN, the best at each charge that the defect held. A relaxation stops, often at its first step in the second functional, once it is predicted to gain under 4 meV more in the first or 8 meV in the second, and that gain is counted. One that runs out of steps may have up to 50 meV left. The size correction (after Kumagai and Oba) uses a static permittivity of 6.7 to 7.3 by axis.", "Only its likeliest places were calculated, so a lower one may have been missed.", "The remaining notes are on the crystal's structure and ground state.", "In a wide-gap oxide of Ti, V, Nb, Ta, Mo or W, the gap in r²SCAN is typically 0 to 15% below the measured edge of absorption, by our tests."], "caution": "Some of these results are doubtful; see the notes after them.", "structure": {"cell": {"a": 13.753, "b": 9.877, "c": 9.982}, "sites": [["Lu", "8d", 0.1183, 0.2492, 0.0338], ["Mo", "4c", 0, 0.974, 0.25], ["Mo", "8d", 0.1439, 0.3939, 0.383], ["O", "8d", 0.0312, 0.3221, 0.4268], ["O", "8d", 0.0602, 0.1286, 0.8682], ["O", "8d", 0.0858, 0.0778, 0.1684], ["O", "8d", 0.1399, 0.4298, 0.9102], ["O", "8d", 0.1668, 0.3616, 0.2122], ["O", "8d", 0.2364, 0.3216, 0.4826]], "relaxed_in": "r²SCAN", "starting_structure": "a calculated one from the Materials Project"}, "values": {"stable_charges": null, "transition_levels": null}, "ground_state": {"method": "r²SCAN", "program": "our DFT code", "energy_above_hull_meV_per_atom": 0, "magnetic_order": "none"}, "notes_on_the_results": {"notes": ["VASP then ran HSE06 on nine of the defect's structures and on the perfect cell, with the atoms held. Those are the states that were stable in r²SCAN or might become so, with any other spin that lay lowest in PBEsol but that neither of the two could hold, and the hybrid hasn't tested any other charge. The valence-band top is the perfect cell's highest level, moved by r²SCAN's step from its k-point to the true top, and the gap of 5.5 eV is HSE06's by our DFT code.", "Its levels in HSE06 aren't settled, since not every run finished soundly.", "Counting from the valence-band top, the study from r²SCAN's energies, in the same gap, has (+5/+3) at 1.93 eV; (+3/+2) at 2.11 eV; (+2/+1) at 3.59 eV; (+1/0) at 4.76 eV; (0/−1) at 5.40 eV. Not all of that study's levels are settled.", "These further numbers aren't settled. By HSE06's own states, at +6, +5, +4, +3, +2, +1, 0 and −2, (+5/+3) lies 1.97 eV above the valence-band top, (+3/+2) lies 2.06 eV above the valence-band top, (+2/+1) lies 1.86 eV below the conduction-band bottom and (+1/0) lies 0.76 eV below the conduction-band bottom."], "on_the_method": {"known_error": "This sort of defect wasn't checked systematically, but donors' levels deeper than 0.1 eV were 0.3 eV from measured ones on average, and anion vacancies' 0.5 eV."}}, "run_times": {"this_property": ["Our DFT code, r²SCAN single point (68 atoms, 8 k-points): 43 s on 4 vCPUs (Intel Xeon 6975P-C).", "Our DFT code, HSE06 single point with band energies (68 atoms, 4 k-points, bands at 4 k-points): 17 min on 32 vCPUs (AMD EPYC).", "Our DFT code, r²SCAN single point with band energies (68 atoms, 3×3×3 k-mesh, bands at 4 k-points): 2.1 min on 4 vCPUs (Intel Xeon Platinum 8259CL).", "Our DFT code, r²SCAN DFPT Γ-point phonons, permittivity and Born charges with their ground state (68 atoms, 8 k-points, further k-points of its own for the field's response): 8.0 min on 16 vCPUs (AMD EPYC).", "pydefect, finite-size charge corrections, 41 runs: 2 to 3 s each on 4 vCPUs, summing to 99 s.", "Its runs, timed or not, include those on the perfect crystal, and the semilocal search for the defect's structures."]}}